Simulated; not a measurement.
{"formula": "K2HgMnCl6", "space_group": "P-1", "property": "magnetic ordering temperature, exchange couplings and magnons", "method": {"name": "r²SCAN+U+rVV10 (U = 1.7 eV on Mn) fit to collinear orders' energies, with a classical Monte Carlo", "program": "The DFT code and UppASD 6.0.2", "known_error": "On oxides and fluorides with a U it was mostly too low, and came within a quarter of the measured ordering temperature for 7 of 9 in our first test but only 1 of 11 in a second, where it gave 0.1 to 2 times the measured one, and it was far too high for a ferromagnetic iodide."}, "notes": ["The couplings are from the energies of collinear orders, with the relaxed crystal held. 18 runs were made, in cells of up to 40 atoms. The k-meshes have 36 to 75 points.", "The Curie–Weiss temperature is much rougher than an ordering temperature, and can have the wrong sign where couplings compete.", "A coupling's neighbours are the number of such pairs that an atom of its first site has, on average.", "With the same couplings, quantum spins S would have mean-field and Curie–Weiss temperatures (S + 1)/S times as large as these classical ones.", "With a U the couplings and magnons may still be too strong. Classical spins order too low, which can hide that in the temperature.", "The values leave out spin–orbit coupling.", "The remaining notes are on the crystal's structure and ground state.", "In our tests on five chlorides and bromides, the gap in r²SCAN with a U was up to 1.5 eV too narrow.", "r²SCAN+U+rVV10 can choose the wrong magnetic order, or give one to a crystal that really has none."], "caution": "Some of these results are doubtful; see the notes after them.", "structure": {"cell": {"a": 6.996, "b": 7.189, "c": 7.052, "alpha": 118.73, "beta": 90.27, "gamma": 119.07}, "sites": [["K", "2i", 0.2556, 0.499, 0.7389], ["Hg", "1a", 0, 0, 0], ["Mn", "1f", 0.5, 0, 0.5], ["Cl", "2i", 0.1916, 0.0023, 0.6793], ["Cl", "2i", 0.3037, 0.9654, 0.173], ["Cl", "2i", 0.2767, 0.5185, 0.2841]], "relaxed_in": "r²SCAN+U+rVV10 (U = 1.7 eV on Mn)", "starting_structure": "a calculated one from the Alexandria database"}, "values": {"neel_temperature_K": null, "mean_field_temperature_K": 34, "curie_weiss_temperature_K": -77, "model_keeps_the_order": true, "magnon_bandwidth_meV": 6.1, "fastest_magnon_speed_km_per_s": 4.6, "mean_spins_with_what_they_induce_μB": {"Mn": 5.0}, "chief_couplings": [{"pair": "Mn–Mn", "distance_Å": 7.0, "neighbours": 2, "spins": "opposed", "J_meV": -1.94}, {"pair": "Mn–Mn", "distance_Å": 7.05, "neighbours": 2, "spins": "opposed", "J_meV": -1.97}, {"pair": "Mn–Mn", "distance_Å": 7.19, "neighbours": 2, "spins": "parallel", "J_meV": -1.78}, {"pair": "Mn–Mn", "distance_Å": 7.19, "neighbours": 2, "spins": "opposed", "J_meV": -1.64}, {"pair": "Mn–Mn", "distance_Å": 7.23, "neighbours": 2, "spins": "opposed", "J_meV": -1.65}, {"pair": "Mn–Mn", "distance_Å": 7.26, "neighbours": 2, "spins": "parallel", "J_meV": -1.47}, {"pair": "Mn–Mn", "distance_Å": 9.91, "neighbours": 2, "spins": "parallel", "J_meV": 0.24}, {"pair": "Mn–Mn", "distance_Å": 9.96, "neighbours": 2, "spins": "parallel", "J_meV": 0.24}]}, "ground_state": {"method": "r²SCAN+U+rVV10", "program": "dft", "energy_above_hull_meV_per_atom": 31, "magnetic_order": "antiferromagnetic"}, "notes_on_the_results": {"notes": ["They are fitted to E = −Σ J e·e over pairs of unit vectors, so a positive J favours parallel spins. There are 7 couplings, out to 10.0 Å, which take in those of longer bonds. The fit misses the energies by 0.01 meV per spin, where those energies span 14 meV per spin.", "All of one atom's couplings add up to: Mn +8.87 meV. In such a sum each counts as positive where it favours this order. In the model, parallel spins lie 14 meV per spin above this order, with the structure held.", "This order isn't quite stable in the model, but cooling it in UppASD finds nothing that is lower by a thousandth of its energy.", "In a classical Monte Carlo (UppASD) it orders at 18 K, against 34 K in mean field. In one direction the order has next to no stiffness, so the Monte Carlo's figure depends much on the shape of the sample that was simulated, and isn't given as a value.", "The magnons are from linear spin-wave theory without anisotropy. The long waves' speed in the slowest direction couldn't be settled."]}, "run_times": {"this_property": ["r²SCAN+U+rVV10 single point, 14 runs (20 atoms, spin-polarised): from 69 s (64 k-points) to 3.9 min (75 k-points) on 4 vCPUs (Intel Xeon), summing to 34 min.", "r²SCAN+U+rVV10 single point, 4 runs (40 atoms, spin-polarised): from 40 s (40 k-points) to 1.9 min (36 k-points) on 16 vCPUs (Intel Xeon), summing to 5.2 min.", "UppASD, classical Heisenberg Monte Carlo temperature scan with the model's ground state and spin waves (2 spins and 16 couplings per cell, supercells of some thousands of spins): 28 s on 16 vCPUs (AMD EPYC).", "Together these used 3.8 vCPU-hours."]}}